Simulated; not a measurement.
{"formula": "CaPtAl6", "space_group": "P4/mmm", "property": "relaxed structure and formation energy", "method": {"name": "r²SCAN", "program": "dft", "known_error": "On alloys and other crystals with few anions or none in our tests, it missed measured formation enthalpies by 0.05 eV per atom and volumes by 1.5% on average. Its competing phases and elements may have used any of our builds. Put on one zero, their energies agreed within 0.13 meV per atom in nine of ten, but about one magnetic run in fifty ended in another state."}, "notes": ["A learned potential took the relaxation's first steps, and DFT finished it. No distortion of lower symmetry was looked for, except any that an order of spins or orbitals brings, so the crystal may be unstable against one.", "The values with spin–orbit coupling rest on a further run, with no atom moved. All the others leave it out.", "The hull is built from a list of measured and predicted phases of these elements, in the same method. Most of those were relaxed by a learned potential and then loosely by DFT, which in a few left the potential's cell as it was.", "In our tests the cohesive energies of 22 transition metals missed by 0.4 eV per atom on average, and a compound carries its elements' errors in proportion.", "The states at the Fermi level are averaged over about 0.1 eV.", "A label such as Al1 counts that element's sites, in the structure's order.", "The formation energy is relative to fcc Ca, fcc Pt and fcc Al.", "Our list of phases has no other structure of this formula, so none was compared."], "structure": {"cell": {"a": 4.24, "c": 8.615}, "sites": [["Ca", "1a", 0, 0, 0], ["Pt", "1b", 0, 0, 0.5], ["Al", "2h", 0.5, 0.5, 0.148], ["Al", "4i", 0, 0.5, 0.3349]], "relaxed_in": "r²SCAN", "before_relaxation": {"source": "a calculated one from the Open Quantum Materials Database", "space_group": "P4/mmm", "cell": {"a": 4.247, "c": 8.677}, "sites": [["Ca", "1a", 0, 0, 0], ["Pt", "1b", 0, 0, 0.5], ["Al", "2h", 0.5, 0.5, 0.1463], ["Al", "4i", 0, 0.5, 0.3333]]}}, "values": {"formation_energy_eV_per_atom": -0.528, "energy_above_hull_meV_per_atom": 25, "cohesive_energy_eV_per_atom": 4.19, "band_gap_eV": 0.0, "states_at_fermi_level_per_eV_per_atom": 0.31, "unenhanced_sommerfeld_coefficient_mJ_per_K2_per_mol_of_atoms": 0.73, "density_g_per_cm3": 4.26, "volume_Å3_per_atom": 19.36, "magnetic_order": "none", "formation_energy_with_spin_orbit_eV_per_atom": -0.525, "band_gap_with_spin_orbit_eV": 0.0, "states_at_fermi_level_with_spin_orbit_per_eV_per_atom": 0.32, "dimensions_of_bonding": 3, "is_polar": false, "nearest_neighbours_Å": {"Al–Al": 2.55, "Pt–Al": 2.55, "Ca–Al": 3.26}, "neighbours": {"Ca": "16 Al (8 at 3.26 and 8 at 3.58 Å)", "Pt": "8 Al at 2.55 Å [cube]", "Al1": "5 Al (1 at 2.55 and 4 at 2.66 Å) and 4 Ca at 3.26 Å", "Al2": "2 Pt at 2.55 Å, 7 Al (2 at 2.66, 1 at 2.85 and 4 at 3.00 Å) and 2 Ca at 3.58 Å"}, "lowest_mixture_of_other_formulas": [{"formula": "Ca2Pt3Al9", "space_group": "Cmcm", "share_of_atoms": 0.583, "formation_energy_eV_per_atom": -0.869}, {"formula": "Al", "share_of_atoms": 0.292}, {"formula": "CaAl2", "space_group": "Fd-3m", "share_of_atoms": 0.125, "formation_energy_eV_per_atom": -0.363, "structure_is_from": "the Materials Project"}], "energy_above_that_mixture_meV_per_atom": 25}, "notes_on_the_results": {"notes": ["The relaxed crystal is itself among the listed phases, one from OQMD.", "No moments survive from a start with parallel spins."]}, "run_times": {"relaxation_and_ground_state": ["The learned potential PET-MAD, first guess at the structure, which DFT may not use (8 atoms): 12 s on 4 vCPUs (AMD EPYC).", "r²SCAN single point, 4 runs (8 atoms): from 3 s (196 k-points, light settings) to 7 s (196 k-points, spin-polarised, light settings) on 4 vCPUs, summing to 21 s.", "r²SCAN relaxation (8 atoms, 294 k-points, 5 steps): 7 s on 4 vCPUs (AMD EPYC 9R45).", "r²SCAN single point with band energies (8 atoms, 294 k-points, bands at 148 k-points): 7 s on 4 vCPUs (AMD EPYC 9R45).", "r²SCAN single point with density of states (8 atoms, 128 k-points, 1,024-point k-mesh for the density of states): 8 s on 4 vCPUs (Intel Xeon 6975P-C).", "r²SCAN+SOC single point with density of states (8 atoms, 128 k-points, 1,024-point k-mesh for the density of states): 27 s on 4 vCPUs (Intel Xeon 6975P-C).", "Together these used 5.5 vCPU-minutes."]}}